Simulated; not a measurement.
{"formula": "Mn2Al3", "space_group": "P4_132", "property": "dilute substitutional solute", "of": {"solute": "Si"}, "method": {"name": "r²SCAN supercell, relaxed in a fixed cell and corrected for its strain", "program": "dft", "known_error": "In pure non-magnetic metals, plain r²SCAN missed 22 measured heats of solution by 0.13 eV on average and up to 0.5, 32 changes of volume by 0.6 Å³ and up to 3.8, with transition metals' the worst, and 18 bindings with a vacancy by 0.07 eV and up to 0.2, and all three heats at saturation were 0.3 to 0.7 eV too high; no compound was checked; no magnet was checked in this functional."}, "notes": ["One atom of Si took the place of one of Mn or Al in an antiferromagnetic supercell of 80 atoms that repeats every 11.3 Å, and the atoms were relaxed in the fixed cell. Each of six unlike sites was calculated.", "The remaining notes are on the crystal's structure and ground state.", "r²SCAN can give a metal moments that are too large, or that the real one lacks, and can choose the wrong order."], "caution": "The crystal's structure or ground state is in some doubt; see the notes after the results.", "values": {"replaces": "Mn", "heat_of_solution_from_its_element_eV": 0.23, "chemical_potential_of_the_replaced_atom_for_that_heat_from_its_element_eV": -0.49, "heat_of_solution_at_saturation_eV": 0.54, "change_of_volume_Å3_per_solute_atom": 2.2}, "structure": {"cell": {"a": 6.538}, "sites": [["Mn", "8c", 0.0638, 0.0638, 0.0638], ["Al", "12d", 0.125, 0.2011, 0.4511]], "relaxed_in": "r²SCAN", "starting_structure": "a calculated one from the Materials Project"}, "ground_state": {"method": "r²SCAN", "program": "dft", "energy_above_hull_meV_per_atom": 92, "magnetic_order": "antiferromagnetic"}, "notes_on_the_results": {"notes": ["Its heat of solution on Mn is 0.23 eV, counted from Si (space group Fd-3m). By these energies the host lies above a mixture of other phases, and so can't grow in equilibrium. The conditions that those would set stand in for its growth, with a chemical potential, counted from the element at 0 K, of −0.49 eV for Mn. The heat would be 0.25 eV on Mn, 0.39 eV on Al, 0.41 eV on Al, 0.42 eV on Al and 0.43 eV on Al. At saturation the heat on Mn is 0.54 eV, with chemical potentials, counted from the elements at 0 K, of −0.31 eV for Si and −0.49 eV for Mn, in equilibrium with solid Mn₃Al₅ from Alexandria, solid MnAl from the Materials Project and solid MnAlSi from our own calculations. That heat depends on how stable solid Mn₃Al₅ and solid MnAlSi really are, for which only a predicted structure was used. The higher the heat at saturation, the less dissolves. The host lies 92 meV per atom above its competing phases of other formulas, and is taken as level with them for the chemical potentials, which is a convention: setting them by the host and some of those phases could move a heat by many times that much.", "With the Si on Mn, relaxing moves the nearest atoms: 3 Mn by 0.06 Å inwards on average; 9 Al by 0.04 Å outwards on average. The Si ends 0.03 Å off the site, and as nearest neighbours has 3 Mn at 2.38 Å and 9 Al at 2.70 to 2.86 Å. By the cell's stress and the host's bulk modulus, each atom of Si would swell the crystal by 2.2 Å³, or 16% of a mean atom's volume. The Si itself has next to no moment. The cell has a net moment of 2.10 μB.", "On Mn the Si would change the volume by +2.5 Å³, and has 3 Mn at 2.38 Å and 9 Al at 2.67 to 2.85 Å. On Al it would change the volume by −2.6 Å³, and has 6 Mn at 2.60 to 2.78 Å and 6 Al at 2.67 to 2.84 Å. On Al it would change the volume by −2.4 Å³, and has 6 Mn at 2.67 to 2.71 Å and 6 Al at 2.67 to 2.85 Å. On Al it would change the volume by −2.9 Å³, and has 6 Mn at 2.62 to 2.73 Å and 6 Al at 2.72 to 2.78 Å.", "No site between the atoms was calculated. Each cell was relaxed again after the Si had been pushed 0.3 Å off its place, so that no symmetry could hold it. That gained no more than 0.02 eV. A lower form may still have been missed. Zero-point motion and the entropy of vibrations are left out.", "The remaining notes are on the crystal's structure and ground state.", "In its magnetic order, a distortion strains the crystal by up to 0.9% and shifts atoms by up to 0.04 Å, which is averaged out in the structure that is given."]}, "run_times": {"this_property": ["Choice of a supercell: 1 s on 16 vCPUs (Intel Xeon).", "r²SCAN single point (40 atoms, 250 k-points, spin-polarised): 69 s on 16 vCPUs (AMD EPYC).", "r²SCAN single point, 8 runs (spin-polarised): from 49 s (40 atoms, 250 k-points) to 7.8 min (80 atoms, 5×5×5 k-mesh) on 16 vCPUs (AMD EPYC), summing to 43 min.", "r²SCAN relaxation in a fixed cell, 18 runs (80 atoms, 16 k-points, spin-polarised): from 1.7 min (4 steps) to 2.6 min (6 steps) on 16 vCPUs (AMD EPYC), summing to 37 min.", "Together these used 21 vCPU-hours.", "Its runs, timed or not, include those on the perfect crystal, but not any shared ones behind its elements' energies and its competing phases."]}}